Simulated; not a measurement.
{"formula": "Zr2TiAgN", "space_group": "P4/mmm", "property": "orbital make-up of the electronic states", "method": {"name": "r²SCAN, with Löwdin's projections of the states", "program": "our DFT code", "known_error": "In our tests on 61 crystals, our DFT code and VASP agreed within 0.05 eV on a centre and 1 point on a share nine times in ten, but another choice of orbitals often changes a share by 10 to 60% of itself, and typically moves a centre by 0.1 eV, or by 0.3 for an early metal's d and 0.7 for a metal's p."}, "notes": ["Our DFT code projects the states on free atoms' orbitals, made orthogonal by Löwdin's method, and our own script averages over energy, so counts and shares are approximate.", "A shell's centre is the mean energy of the middle 80% of its filled states, over all its element's atoms, and its marks are the means around their 10% and 90% points. Its count includes its share of the bonds, so a formally empty shell has one too.", "What a shell has below the lowest energy that is counted, as in the 2s bands of N, O and F, is left out, so its count can be short.", "Energies are from the Fermi level, and states are counted down to −12 eV. A shell may have gaps between its marks, so its centre is a mean and needn't be a level. Weight in a distant band can pull a mark far out, and the centre too.", "Densities of states are of both spins, and are converged to about 5%, except beside narrow peaks and in dips. Those at the Fermi level are averaged over about 0.1 eV, so beside a steep edge they take in its tail.", "The rest of the states lies in shells that aren't named, such as most elements' outer s, or in no orbital, as between the atoms. Most metals' empty p shells aren't projected on, so their neighbours' counts and shares take in part of that weight.", "The remaining notes are on the crystal's structure and ground state.", "r²SCAN can give a metal moments that are too large, or that the real one lacks, and can choose the wrong order."], "values": {"filled_shells": {"Zr 4d": {"electrons_per_atom": 3.0, "centre_eV": -2.07, "lower_mark_eV": -5.5, "upper_mark_eV": -0.3}, "Ti 3d": {"electrons_per_atom": 2.7, "centre_eV": -1.63, "lower_mark_eV": -5.3, "upper_mark_eV": -0.3}, "Ag 4d": {"electrons_per_atom": 9.7, "centre_eV": -5.04, "lower_mark_eV": -5.3, "upper_mark_eV": -4.5}, "N 2p": {"electrons_per_atom": 4.1, "centre_eV": -5.07, "lower_mark_eV": -6.3, "upper_mark_eV": -3.8}}, "states_at_the_fermi_level_per_eV_per_atom": 0.44, "mean_states_per_eV_per_atom_in_ranges_from_the_fermi_level": {"−1.5 to 0 eV": 0.83, "−0.3 to 0 eV": 0.53, "0 to 0.3 eV": 0.43, "0 to 1.5 eV": 0.7}, "shares_at_the_fermi_level_percent": {"Zr 4d": 54, "Ti 3d": 29, "Ag 4d": 4, "N 2p": 2, "the rest": 11}, "states_at_the_fermi_level_per_eV_per_atom_of_its_element": {"Zr 4d": 0.6, "Ti 3d": 0.64, "Ag 4d": 0.086, "N 2p": 0.035}}, "structure": {"cell": {"a": 4.5, "c": 4.102}, "sites": [["Zr", "2e", 0, 0.5, 0.5], ["Ti", "1a", 0, 0, 0], ["Ag", "1c", 0.5, 0.5, 0], ["N", "1b", 0, 0, 0.5]], "relaxed_in": "r²SCAN", "starting_structure": "a calculated one from the Alexandria database"}, "ground_state": {"method": "r²SCAN", "program": "our DFT code", "energy_above_hull_meV_per_atom": 52, "magnetic_order": "antiferromagnetic"}, "notes_on_the_results": {"notes": ["Within 1.5 eV of the Fermi level the density of states, per eV and atom and averaged over about 0.1 eV, is highest (1.23) at −0.40 eV. It stays above half of that from −1.43 to −0.23 eV. Within 1.5 eV of the Fermi level it is lowest (0.42) at +0.20 eV."]}, "run_times": {"this_property": ["Our DFT code, r²SCAN single point with density of states (10 atoms, 288 k-points, 1,920-point k-mesh for the density of states, spin-polarised): 42 s on 16 vCPUs (AMD EPYC)."]}}